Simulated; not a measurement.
{"formula": "SrCuGe", "space_group": "I4_1md", "property": "optical response and colour of a metal", "method": {"name": "r²SCAN", "program": "dft", "known_error": "In our tests on 21 metals, its reflectance near 633 nm missed the measured one by 4 percentage points in the median, but by 19 to 28 in copper, TiN and AuAl₂, and in an earlier test by 38 in VN."}, "notes": ["The spectrum is that of independent particles, without local fields or spin–orbit coupling. The free electrons' damping isn't calculated, but taken as 0.1 eV. The transitions between bands are smeared by 0.1 eV, and their lifetimes, which would smooth peaks and dips, are left out.", "A reflectance is a flat surface's at normal incidence, and the colour is that of its mirror reflection in daylight. They and ε are means over polarisations. The film is free-standing and has that mean ε, and the sunlight is AM1.5G. The sphere is far smaller than the wavelength, and a value for a range is a mean over photon energy. The dip is the lowest clear local minimum from 390 to 750 nm, and its place is only rough.", "r²SCAN puts the filled d bands of Cu too high, so any transitions from them begin too low, in a true metal by some tenths of an eV.", "The lowest plasmon is taken as the first energy at which ε₁ rises through zero with an ε₂ under 2, or under 5 if that zero is sharp. The strongest peak of energy loss can lie far higher. Over 8 eV ε₁ often grazes zero, so the plasmon can be many eV wide, and another zero could have counted. Its energy hasn't been tested against measurement."], "caution": "The crystal's structure or ground state is in some doubt; see the notes after the results.", "structure": {"cell": {"a": 4.338, "c": 14.605}, "sites": [["Sr", "4a", 0, 0, 0], ["Cu", "4a", 0, 0, 0.4148], ["Ge", "4a", 0, 0, 0.5827]], "relaxed_in": "r²SCAN", "starting_structure": "a calculated one from the Alexandria database"}, "values": {"unscreened_plasma_energy_of_free_electrons_eV": 3.81, "least_unscreened_plasma_energy_over_polarisations_eV": 3.7, "polarisation_of_plasmon_and_onset": "none, as they are those of the mean ε", "lowest_plasmon_eV": 12.55, "interband_onset_eV": null, "reflectance_percent": {"450 nm": 41, "550 nm": 55, "633 nm": 61, "650 nm": 61}, "permittivity_at_633_nm": {"ε1": -7.1, "ε2": 12}, "dip_in_reflectance": {"wavelength_nm": 390, "reflectance_percent": 24}, "interband_ε2": {"0.5 eV": 33, "0.75 eV": 16, "1 eV": 12, "1.25 eV": 16, "1.5 eV": 25, "2 eV": 11, "3 eV": 3.9, "5 eV": 6.8}, "plasmonic_quality_−ε1/ε2_at_633_nm": 0.58, "colour_CIELAB": {"L*": 79, "a*": 0, "b*": 15, "C*": 15}, "sunlight_absorbed_by_an_opaque_piece_percent": 47, "daylight_through_a_10_nm_film_percent": 44, "width_of_hyperbolic_range_eV": 0.0, "absorption_of_a_small_sphere_in_water_um2_per_um3": {"400 to 700 nm": 32, "700 to 1350 nm": 7.5}, "mean_interband_ε2_from_800_to_2500_nm": 18}, "ground_state": {"method": "r²SCAN", "program": "dft", "energy_above_hull_meV_per_atom": 31, "magnetic_order": "none"}, "notes_on_the_results": {"notes": ["The free electrons' plasma energy is 3.81 eV (3.7 across c and 4.0 along c). The mean ε₁ first rises through zero at 1.05 eV, but with an ε₂ of 14 that is too damped to count as a plasmon. The lowest zero that is sharp, or has little loss, is the plasmon at 12.55 eV. By axis, the lowest plasmons are: none under 8 eV (a zero at 1.12 eV is too damped) across c and 3.17 eV (a zero at 0.96 eV is too damped) along c.", "Up to 8 eV, the mean ε₂ of the transitions between bands has local peaks of 25 at 1.5 eV and 8.4 at 3.8 eV. It is already over 1 at 0.3 eV, the lowest energy that is looked at, so no onset is given. A clear window, in which it stays under 1 just above the plasmon, is looked for only where the plasmon lies under 5 eV.", "At 633 nm, by axis, ε is −1.5 + 14i across c and −18 + 8.2i along c. Depending on the polarisation, it reflects 50% across c and 84% along c, a contrast of 33 points by the unrounded values.", "Between 0.5 and 5 eV, a small sphere of it in water absorbs with its most prominent peak at 2.80 eV, where its cross-section for each volume is 56 μm² per μm³ and ε is −3.3 + 3.1i for the polarisation that absorbs most. The sphere's plasmon needs ε₁ near −3.5 and a small ε₂.", "From 1.39 eV to 1.87 eV, ε₁ is negative for one polarisation and positive for another, and that is the widest of several such stretches. But to count as hyperbolic it has to be larger in size than ε₂ in both, and no such range is 0.05 eV wide. Within that stretch it comes nearest at 1.68 eV, where ε is 5.3 + 15i across c and −25 + 30i along c.", "The remaining notes are on the crystal's structure and ground state.", "Another structure of this formula, one built by analogy with a form of SrCuSi, in space group P6_3/mmc, lies 14 meV per atom below the crystal."]}, "run_times": {"this_property": ["r²SCAN single point with independent-particle optics (6 atoms, 400 k-points, 200-point k-mesh for the optics, 94 bands, k·p interpolation between the k-points): 52 s on 4 vCPUs (AMD EPYC)."]}}